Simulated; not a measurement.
{"formula": "La6MoO12", "space_group": "R-3", "property": "lattice thermal conductivity", "of": {"temperature_K": 600}, "method": {"name": "the phonons' Boltzmann equation with three-phonon, four-phonon and isotope scattering, and wave-like tunnelling between branches, on forces from r²SCAN", "program": "The DFT code, phono3py 4.13 and FourPhonon 1.3, with our own scripts for the force constants", "known_error": "In our test of r²SCAN near 300 K on 7 crystals with such strongly damped phonons, it was typically a factor of 1.4 from the measured value, and mostly too low."}, "notes": ["The crystal is taken as perfectly ordered, and any mixing of its elements on one kind of site, as in a solid solution, would usually lower the conductivity, and greatly if their masses differ widely.", "The conductivity is a mean over directions, for the perfect lattice as it is at 0 K, whether or not that survives to this temperature.", "The force constants were fitted to the forces in 74 randomly displaced supercells, with Born charges found by perturbation theory with r²SCAN.", "The strongest bonds set the cubic forces' share, which says little of a loosely held atom.", "The carriers' medians are weighted by the heat that each mode carries, and that of the free path needn't be the product of the other two. These medians follow whichever modes still carry the heat, so more scattering can raise them.", "Branches are counted from the lowest at each wavevector.", "The phonons' mesh has 375 wavevectors, and a listed mode's share of the heat is that of all its equivalent wavevectors together. The modes nearest Γ also stand for the longer waves that the mesh misses, so their shares, and those of the lowest frequencies, depend on the mesh.", "Tunnelling between branches is in the conductivity, and is left out of the shares of the heat and of the medians.", "The grains' walls are taken to scatter every phonon. The values by axis within one grain have the bulk crystal's tunnelling.", "Wavevectors q are in the reciprocal axes of the conventional cell.", "The remaining notes are on the crystal's structure and ground state.", "The gap in r²SCAN is typically 20 to 30% too narrow, by our tests."], "caution": "Some of these results are doubtful; see the notes after them.", "structure": {"cell": {"a": 10.294, "c": 9.939}, "sites": [["La", "18f", 0.0482, 0.2566, 0.6486], ["Mo", "3a", 0, 0, 0], ["O", "18f", 0.0375, 0.2277, 0.4046], ["O", "18f", 0.0403, 0.1754, 0.8939]], "relaxed_in": "r²SCAN", "starting_structure": "a calculated one from the Alexandria database"}, "values": {"conductivity_W_per_m_K": 1.8, "conductivity_by_axis_W_per_m_K": {"a": 1.7, "b": 1.7, "c": 2.1}, "isotopically_pure_conductivity_W_per_m_K": 1.8, "conductivity_in_100_nm_grains_W_per_m_K": 1.6, "conductivity_by_axis_within_one_100_nm_grain_W_per_m_K": {"a": 1.5, "b": 1.5, "c": 1.7}, "frequency_below_which_heat_is_carried_in_100_nm_grains_cm-1": {"50%": 56, "90%": 158}, "percent_of_heat_by_the_lowest_three_branches_in_100_nm_grains": 71, "lattice_thermal_diffusivity_mm2_per_s": 0.75, "isochoric_heat_capacity_MJ_per_m3_K": 2.46, "heat_carriers": {"median_free_path_nm": 19, "median_speed_km_per_s": 2.7, "median_lifetime_ps": 5.3, "percent_of_heat_capacity_that_carries_half_the_heat": 0.43}, "frequency_below_which_heat_is_carried_cm-1": {"50%": 46, "90%": 141}, "percent_of_heat_by_frequency_cm-1": {"0 to 50": 52, "50 to 100": 30, "100 to 150": 9, "150 to 200": 2, "200 to 250": 1, "250 to 300": 1, "over 300": 5}, "percent_of_heat_by_branch": {"1": 28, "2": 28, "3": 22, "4": 2, "5": 1, "6": 1, "7 to 57": 18}, "modes_that_carry_the_most_heat": [{"branch": 3, "at": "q = (1/5, 0, 0)", "equivalent_wavevectors": 6, "frequency_cm-1": 43, "speed_km_per_s": 5.5, "lifetime_ps": 5.9, "percent_of_heat": 5.8}, {"branch": 1, "at": "q = (1/5, 0, 0)", "equivalent_wavevectors": 6, "frequency_cm-1": 21, "speed_km_per_s": 2.7, "lifetime_ps": 20, "percent_of_heat": 5.0}, {"branch": 2, "at": "q = (1/5, 0, 0)", "equivalent_wavevectors": 6, "frequency_cm-1": 22, "speed_km_per_s": 2.8, "lifetime_ps": 18, "percent_of_heat": 4.6}, {"branch": 3, "at": "q = (0, 1/5, 1/5)", "equivalent_wavevectors": 6, "frequency_cm-1": 57, "speed_km_per_s": 5.3, "lifetime_ps": 5.3, "percent_of_heat": 4.2}, {"branch": 3, "at": "q = (0, 0, 1/5)", "equivalent_wavevectors": 2, "frequency_cm-1": 39, "speed_km_per_s": 5.7, "lifetime_ps": 12, "percent_of_heat": 4.1}, {"branch": 3, "at": "q = (1/5, 0, 1/5)", "equivalent_wavevectors": 6, "frequency_cm-1": 56, "speed_km_per_s": 5.1, "lifetime_ps": 5.4, "percent_of_heat": 3.9}, {"branch": 2, "at": "q = (0, 0, 1/5)", "equivalent_wavevectors": 2, "frequency_cm-1": 20, "speed_km_per_s": 2.9, "lifetime_ps": 39, "percent_of_heat": 3.5}, {"branch": 1, "at": "q = (0, 0, 1/5)", "equivalent_wavevectors": 2, "frequency_cm-1": 20, "speed_km_per_s": 2.9, "lifetime_ps": 39, "percent_of_heat": 3.5}], "heat_capacity_weighted_anharmonic_linewidth_percent_of_frequency": 7.4, "cubic_forces_at_classical_thermal_displacements_percent_of_harmonic": 21, "four_phonon_percent_of_heat_carrying_phonons_scattering": 10, "tunnelling_percent_of_conductivity": 34}, "ground_state": {"method": "r²SCAN", "program": "dft", "energy_above_hull_meV_per_atom": 8, "magnetic_order": "none"}, "notes_on_the_results": {"notes": ["The conductivity would be 8% higher without four-phonon scattering, and unchanged in the relaxation-time approximation.", "Our own correction for the longest sound waves, which phono3py's mesh samples poorly, gives 12% of the conductivity.", "Tunnelling isn't calculated again for the mean values without four-phonon scattering, with one isotope of each element and in grains, but is held at 0.62 W/(m K).", "By the fitted force constants, the lowest optical mode at Γ is 85 cm⁻¹, moving the atoms mostly perpendicular to c, with 95% of its kinetic energy on La; and the lowest mode of the waves that double the cell, at q = (0, 1/2, 1), is 64 cm⁻¹, moving the atoms mostly perpendicular to c, with 89% of its kinetic energy on La and 11% on O.", "At 600 K its phonons are strongly damped. Heat then also shifts their frequencies, which is left out, and can change the value by a third or more.", "A separate calculation of its harmonic spectrum, by frozen waves, found no imaginary mode at its own wavevectors."]}, "run_times": {"this_property": ["Drawing of randomly displaced supercells: 2 s on 4 vCPUs (AMD EPYC).", "r²SCAN single point, 64 runs: from 9 s (95 atoms, 2 k-points) to 54 s (95 atoms, 2×2×2 k-mesh) on 16 vCPUs (AMD EPYC), summing to 20 min.", "r²SCAN single point, 14 runs (57 atoms, 4 k-points): 19 to 30 s each on 4 vCPUs (AMD EPYC), summing to 5.6 min.", "r²SCAN DFPT permittivity and Born charges with their ground state (19 atoms, 54 k-points, further k-points of its own for the field's response): 15 s on 16 vCPUs (AMD EPYC).", "phono3py and FourPhonon, phonon Boltzmann transport with three-phonon scattering and randomly sampled four-phonon processes, after a fit of force constants to given forces (19 atoms, 375 three-phonon q-points): 3.4 min on 16 vCPUs (AMD EPYC).", "Together these used 6.7 vCPU-hours."]}}